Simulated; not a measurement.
{"formula": "PdIn6Sn2", "space_group": "Amm2", "property": "optical response and colour of a metal", "method": {"name": "r²SCAN", "program": "dft", "known_error": "In our tests on 21 metals, its reflectance near 633 nm missed the measured one by 4 percentage points in the median, but by 19 to 28 in copper, TiN and AuAl₂, and in an earlier test by 38 in VN."}, "notes": ["The spectrum is that of independent particles, without local fields or spin–orbit coupling. The free electrons' damping isn't calculated, but taken as 0.1 eV. The transitions between bands are smeared by 0.1 eV, and their lifetimes, which would smooth peaks and dips, are left out.", "A reflectance is a flat surface's at normal incidence, and the colour is that of its mirror reflection in daylight. They and ε are means over polarisations. The film is free-standing and has that mean ε, and the sunlight is AM1.5G. The sphere is far smaller than the wavelength, and a value for a range is a mean over photon energy.", "The lowest plasmon is taken as the first energy at which ε₁ rises through zero with an ε₂ under 2, or under 5 if that zero is sharp. The strongest peak of energy loss can lie far higher. Over 8 eV ε₁ often grazes zero, so the plasmon can be many eV wide, and another zero could have counted. Its energy hasn't been tested against measurement.", "The remaining notes are on the crystal's structure and ground state.", "r²SCAN puts grey tin, the reference for Sn, about 0.1 eV per atom too far below white tin, the metal (against the real difference in Mehl et al., arXiv:2010.07168). So a metal's formation energy can be about 0.1 eV too high for each Sn atom, as our fit to measured intermetallics also finds, with a wide scatter. That changes its energy above the hull only where elemental Sn is a competing phase."], "structure": {"cell": {"a": 4.172, "b": 14.881, "c": 7.223}, "sites": [["Pd", "2a", 0, 0, 0], ["In", "2a", 0, 0, 0.3944], ["In", "2b", 0.5, 0, 0.7217], ["In", "4d", 0, 0.1723, 0.8187], ["In", "4e", 0.5, 0.1108, 0.1268], ["Sn", "4e", 0.5, 0.19, 0.5035]], "relaxed_in": "r²SCAN", "starting_structure": "a calculated one from the Alexandria database"}, "values": {"unscreened_plasma_energy_of_free_electrons_eV": 5.67, "least_unscreened_plasma_energy_over_polarisations_eV": 4.91, "polarisation_of_plasmon_and_onset": "along a", "lowest_plasmon_eV": 12.09, "interband_onset_eV": null, "reflectance_percent": {"450 nm": 80, "550 nm": 81, "633 nm": 82, "650 nm": 82}, "permittivity_at_633_nm": {"ε1": -32, "ε2": 25}, "interband_ε2": {"0.5 eV": 159, "0.75 eV": 111, "1 eV": 82, "1.25 eV": 68, "1.5 eV": 46, "2 eV": 23, "3 eV": 8.7, "5 eV": 3.0}, "plasmonic_quality_−ε1/ε2_at_633_nm": 1.3, "colour_CIELAB": {"L*": 92, "a*": 0, "b*": 1, "C*": 1}, "sunlight_absorbed_by_an_opaque_piece_percent": 19, "daylight_through_a_10_nm_film_percent": 14, "width_of_hyperbolic_range_eV": 0.0, "absorption_of_a_small_sphere_in_water_um2_per_um3": {"400 to 700 nm": 7.6, "700 to 1350 nm": 1.8}, "mean_interband_ε2_from_800_to_2500_nm": 88}, "ground_state": {"method": "r²SCAN", "program": "dft", "energy_above_hull_meV_per_atom": 61, "magnetic_order": "none"}, "notes_on_the_results": {"notes": ["The free electrons' plasma energy is 5.67 eV (6.4 along a, 4.9 along b and 5.6 along c). The plasmon is given for light polarised along a, where the crystal conducts best. With the transitions between bands, the lowest plasmon lies at 12.09 eV, where that polarisation's ε₁ rises through zero and ε₂, with the free electrons' part, is 0.31.", "For light polarised along a, the ε₂ of the transitions between bands is already over 1 at 0.3 eV, the lowest energy that is looked at, so no onset is given. A clear window, in which it stays under 1 just above the plasmon, is looked for only where the plasmon lies under 5 eV.", "At 633 nm, depending on the polarisation, it reflects 82% along a, 81% along b and 83% along c, a contrast of 2 points.", "The absorption of a small sphere of it in water has no strong, clear peak between 0.5 and 5 eV, but rises to 123 μm² per μm³ by 5 eV. The sphere's plasmon needs ε₁ near −3.5 and a small ε₂."]}, "run_times": {"this_property": ["r²SCAN single point with independent-particle optics (9 atoms, 288 k-points, 72-point k-mesh for the optics, 133 bands, k·p interpolation between the k-points): 3.1 min on 4 vCPUs (AMD EPYC)."]}}